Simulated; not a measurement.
{"material": "amorphous SiO₂/largely crystalline HfO₂ with an oxide layer of Sr", "family": "dipole layers between amorphous silica and largely crystalline hafnia", "design": {"dopant": "Sr", "codopant": null, "share": 50}, "added_cations_1e14_per_cm2": {"Sr": 7.26}, "method": "Learned potentials made this structure. NEP89 quenched the two films, and PET-MAD relaxed them, and then, with every mass set to 25 u, melted the middle of the stack at 5000 K, held it at 3200 K for 4.5 ps, cooled it to 1400 K in 9 ps and then to 100 K, and relaxed it. r²SCAN at 500 eV (PAW, Γ point, dipole correction) then relaxed it for up to 12 steps, towards 0.12 eV/Å. Atoms tagged 0 stayed where the potentials put them, and those tagged 2 moved as one body. The undoped stacks' and crystalline oxides' values were calculated beforehand in the DFT code, with the same PAW files. A threshold shift is the vacuum step of a blank, which is the same stack with a layer of HfO₂, less this stack's.", "check_against_measurements": "This method missed its check: for six elements, differences between mean shifts were 0.32 V off, where 0.25 was allowed and predicting no change gives 0.44. That supports a large change's direction, and not its size. The other quantities are unchecked. Measured with Sr alone, in other stacks: the most negative of five caps of unknown dose (Kirsch et al., Applied Physics Letters, 2008), whose shifts were 0.25 to 0.6 V in size (Sivasubramani et al., VLSI Symposium 2007).", "limits": "There is no silicon channel, gate metal or fixed charge, and the layer was put at the interface by hand. The potentials have no explicit long-range electrostatics. PET-MAD's energies favour large dipoles more than r²SCAN's do, so it probably exaggerates differences between layers. The slab's free faces can set its gap. The melt's height is fixed by an assumed volume for each oxide, which the added thickness mostly repeats.", "note": "This is one small glass. Its step scatters from glass to glass by 0.6 to 1.2 V, depending on the layer, so only the mean of many is a prediction. A state's shares are as the DFT code divides it among the atoms, and another division would give other shares.", "zero_of_the_shifts": "The blank only adds HfO₂ to HfO₂, which should shift nothing, yet its vacuum step lies 0.26 ± 0.05 V from that of the stack with no layer, for an unknown cause. So the zero of these shifts is unsure by about that much, and those from the blank were mostly more negative than the measured ones.", "threshold_shift_of_all_cells_V": {"mean": -1.185, "standard_error": 0.085, "cells": 127, "mean_from_the_stack_with_no_layer": -0.909}, "r2SCAN": {"vacuum_step_hafnia_less_silica_eV": -0.131, "slab_gap_eV": 4.058, "highest_filled_state_shares": {"Si": 0.0, "O": 0.95, "Hf": 0.04, "Sr": 0.0}, "lowest_empty_state_shares": {"Si": 0.14, "O": 0.64, "Hf": 0.02, "Sr": 0.2}, "threshold_shift_V": -1.735, "largest_force_left_eV_per_angstrom": 0.103, "dopants": {"Sr": {"effective_coordination_number": 5.46, "oxygen_bond_angstrom": 2.525, "share_of_its_oxygens_on_Si": 0.59, "share_of_its_oxygens_on_Hf": 0.56}}, "Si_O_Si_bridges": 41, "oxygens_on_one_Si": 14, "O_O_bonds": 0}, "structure_from_the_learned_potentials": {"cell_angstrom": [10.5, 10.5, 29.0], "elements": "Si O O O O Si O Si O O O O O O O O Si O O O O Si Si O Si Si Si Si O O O O O O O O O Si O O O Si Si O O O Si O Si Si Si Si O O Si O O O O O O O Si Si O O Si Si O Si O O O O O O O Hf O O O O O O Hf Hf Hf Hf Hf Hf Hf O O Hf Hf Hf Hf Hf Hf Hf Hf Hf Hf O O O O O Hf O O O Hf O O Hf O O O O O O O O O O O O O Hf O O Hf O O O O O Hf O O O O O Sr Sr Sr Sr Sr Sr O Sr Sr O O O O O O O", "tags": "0000011001100101111111111000100010000001101111100111010010010100111111102211121211121211122221211111122122122111212211122212221222112222111221121111111111111111", "positions_angstrom": [[9.438, 1.567, 7.35], [3.667, 6.087, 7.509], [10.252, 8.343, 5.729], [7.912, 2.169, 7.503], [0.241, 3.894, 8.631], [0.06, 8.012, 12.304], [0.4, 0.513, 14.143], [0.986, 3.529, 7.258], [6.335, 0.138, 7.264], [7.068, 5.728, 11.359], [5.422, 0.909, 11.803], [3.45, 8.221, 9.033], [4.907, 9.695, 5.372], [1.59, 2.338, 10.268], [9.073, 8.654, 8.229], [2.296, 1.26, 12.478], [1.718, 5.56, 11.942], [6.695, 3.123, 11.089], [1.019, 5.459, 10.462], [6.823, 0.737, 13.932], [3.925, 4.385, 15.611], [6.401, 7.079, 10.782], [1.005, 0.236, 12.704], [0.534, 6.493, 12.714], [10.194, 4.953, 9.697], [6.342, 1.71, 7.62], [2.511, 9.424, 8.443], [1.383, 8.343, 5.933], [1.289, 9.106, 12.57], [2.467, 2.821, 7.38], [5.47, 8.047, 7.313], [5.261, 2.635, 6.803], [8.02, 4.146, 13.122], [9.355, 0.16, 6.569], [1.267, 4.969, 6.584], [10.402, 2.577, 6.494], [9.43, 6.233, 8.969], [3.481, 10.419, 5.784], [10.253, 1.352, 8.744], [1.764, 10.297, 9.561], [5.421, 6.654, 9.548], [2.72, 5.62, 6.263], [4.096, 2.763, 15.566], [9.098, 4.211, 10.648], [5.771, 1.726, 9.198], [5.973, 7.992, 12.021], [2.48, 2.644, 11.589], [7.583, 8.795, 5.984], [6.082, 9.27, 6.449], [5.439, 2.184, 10.732], [5.249, 0.892, 13.493], [9.132, 7.712, 9.514], [2.229, 6.995, 5.499], [0.009, 0.568, 11.372], [9.071, 9.065, 6.64], [2.196, 9.582, 5.214], [9.425, 7.115, 16.102], [1.453, 8.596, 7.539], [3.56, 4.339, 5.596], [7.653, 7.962, 10.15], [3.37, 10.364, 7.425], [10.175, 8.136, 10.688], [4.518, 7.212, 8.322], [3.714, 2.834, 6.283], [9.142, 4.561, 15.475], [9.24, 8.416, 13.145], [10.041, 5.612, 16.274], [7.743, 4.264, 11.575], [4.468, 10.163, 14.202], [0.747, 1.005, 9.951], [3.992, 2.88, 11.022], [3.457, 1.497, 5.353], [0.382, 9.79, 21.759], [3.886, 2.016, 21.968], [9.892, 5.436, 17.889], [5.4, 2.19, 16.398], [3.913, 0.817, 18.145], [7.385, 0.544, 23.348], [5.634, 3.701, 20.05], [7.381, 9.79, 21.761], [3.104, 6.249, 12.112], [7.194, 6.19, 18.507], [2.07, 3.424, 20.152], [5.633, 6.951, 23.779], [7.576, 4.644, 19.689], [3.884, 0.542, 23.347], [8.981, 1.993, 18.172], [7.336, 9.939, 19.637], [2.883, 5.734, 16.718], [2.133, 8.381, 22.244], [9.134, 3.134, 22.264], [9.132, 4.508, 23.733], [2.135, 1.694, 23.783], [9.057, 7.293, 18.549], [5.634, 8.381, 22.244], [0.576, 9.789, 19.53], [2.163, 1.912, 18.428], [5.558, 2.129, 18.534], [5.799, 7.408, 17.612], [3.683, 4.724, 19.633], [3.98, 9.856, 19.642], [7.383, 5.8, 23.358], [3.883, 5.801, 23.358], [5.693, 8.595, 20.096], [9.133, 6.95, 23.779], [5.632, 9.755, 23.711], [7.554, 8.696, 17.932], [2.131, 4.508, 23.732], [5.634, 3.133, 22.264], [4.618, 2.332, 14.015], [4.453, 5.978, 18.182], [7.124, 0.816, 18.088], [0.383, 5.8, 23.357], [7.378, 3.32, 18.131], [3.881, 4.541, 21.779], [0.384, 0.544, 23.347], [0.368, 2.977, 18.122], [2.128, 0.675, 19.967], [0.15, 8.42, 18.11], [0.382, 4.542, 21.777], [5.633, 4.509, 23.732], [7.384, 4.543, 21.778], [5.611, 0.712, 20.032], [0.384, 2.019, 21.968], [9.136, 9.753, 23.712], [2.132, 6.95, 23.777], [9.276, 0.48, 19.433], [3.884, 7.264, 21.962], [0.382, 7.264, 21.96], [9.134, 8.38, 22.244], [9.246, 5.884, 20.101], [9.135, 3.299, 20.062], [2.135, 3.133, 22.264], [9.134, 1.693, 23.786], [7.383, 7.264, 21.961], [7.385, 2.018, 21.969], [1.998, 5.532, 18.726], [9.084, 1.481, 16.27], [0.321, 4.57, 19.554], [5.636, 1.693, 23.786], [2.134, 9.756, 23.712], [2.259, 8.645, 20.079], [9.029, 8.588, 20.15], [3.879, 9.789, 21.759], [7.416, 2.932, 15.104], [2.929, 9.909, 16.233], [6.37, 10.154, 16.112], [7.97, 6.48, 14.152], [0.521, 2.799, 15.156], [4.154, 7.668, 13.643], [1.07, 0.312, 17.664], [7.685, 9.905, 11.945], [9.981, 9.619, 16.021], [6.151, 7.491, 15.692], [3.053, 7.417, 15.86], [1.838, 3.918, 12.406], [3.777, 3.32, 18.27], [4.604, 8.994, 17.783], [2.703, 2.047, 16.018], [1.089, 5.246, 15.92]]}, "structure_after_r2SCAN": {"cell_angstrom": [10.5, 10.5, 29.0], "elements": "Si O O O O Si O Si O O O O O O O O Si O O O O Si Si O Si Si Si Si O O O O O O O O O Si O O O Si Si O O O Si O Si Si Si Si O O Si O O O O O O O Si Si O O Si Si O Si O O O O O O O Hf O O O O O O Hf Hf Hf Hf Hf Hf Hf O O Hf Hf Hf Hf Hf Hf Hf Hf Hf Hf O O O O O Hf O O O Hf O O Hf O O O O O O O O O O O O O Hf O O Hf O O O O O Hf O O O O O Sr Sr Sr Sr Sr Sr O Sr Sr O O O O O O O", "tags": "0000011001100101111111111000100010000001101111100111010010010100111111102211121211121211122221211111122122122111212211122212221222112222111221121111111111111111", "positions_angstrom": [[9.438, 1.567, 7.35], [3.667, 6.087, 7.509], [10.252, 8.343, 5.729], [7.912, 2.169, 7.503], [0.241, 3.894, 8.631], [0.234, 8.041, 12.211], [0.807, 0.467, 14.104], [0.986, 3.529, 7.258], [6.335, 0.138, 7.264], [7.119, 5.778, 11.285], [5.6, 0.95, 11.718], [3.45, 8.221, 9.033], [4.907, 9.695, 5.372], [1.671, 2.372, 10.177], [9.073, 8.654, 8.229], [2.493, 1.28, 12.324], [1.867, 5.573, 11.787], [6.809, 3.184, 11.007], [1.087, 5.488, 10.359], [7.115, 0.786, 13.798], [4.449, 4.53, 15.426], [6.436, 7.113, 10.734], [1.231, 0.244, 12.609], [0.768, 6.548, 12.621], [10.222, 4.972, 9.688], [6.342, 1.71, 7.62], [2.511, 9.424, 8.443], [1.383, 8.343, 5.933], [1.514, 9.116, 12.38], [2.467, 2.821, 7.38], [5.47, 8.047, 7.313], [5.261, 2.635, 6.803], [8.024, 4.267, 13.12], [9.355, 0.16, 6.569], [1.267, 4.969, 6.584], [10.402, 2.577, 6.494], [9.43, 6.233, 8.969], [3.481, 10.419, 5.784], [10.253, 1.352, 8.744], [1.785, 10.316, 9.548], [5.46, 6.662, 9.507], [2.72, 5.62, 6.263], [4.63, 2.919, 15.427], [9.191, 4.258, 10.706], [5.818, 1.74, 9.17], [5.981, 8.088, 11.907], [2.613, 2.68, 11.462], [7.583, 8.795, 5.984], [6.082, 9.27, 6.449], [5.562, 2.235, 10.69], [5.536, 0.99, 13.403], [9.175, 7.714, 9.504], [2.229, 6.995, 5.499], [0.127, 0.618, 11.38], [9.071, 9.065, 6.64], [2.196, 9.582, 5.214], [9.975, 7.161, 15.974], [1.453, 8.596, 7.539], [3.56, 4.339, 5.596], [7.712, 7.987, 10.138], [3.37, 10.364, 7.425], [10.27, 8.15, 10.619], [4.518, 7.212, 8.322], [3.714, 2.834, 6.283], [9.756, 4.644, 15.186], [9.461, 8.471, 13.088], [10.625, 5.664, 16.057], [7.795, 4.34, 11.572], [4.728, 10.278, 14.091], [0.796, 1.048, 9.925], [4.113, 2.932, 10.914], [3.457, 1.497, 5.353], [1.129, 9.877, 21.515], [4.633, 2.103, 21.723], [10.459, 5.424, 17.67], [5.99, 2.375, 16.164], [4.641, 0.896, 17.875], [8.132, 0.631, 23.104], [6.368, 3.796, 19.807], [8.127, 9.877, 21.517], [3.278, 6.223, 11.795], [7.872, 6.304, 18.407], [2.796, 3.515, 19.908], [6.379, 7.038, 23.535], [8.317, 4.716, 19.463], [4.631, 0.629, 23.102], [9.733, 2.112, 17.981], [8.084, 10.075, 19.392], [3.474, 5.931, 16.492], [2.88, 8.468, 22.0], [9.88, 3.221, 22.019], [9.878, 4.595, 23.489], [2.881, 1.781, 23.539], [9.754, 7.362, 18.332], [6.38, 8.468, 21.999], [1.27, 9.849, 19.314], [2.867, 2.026, 18.201], [6.279, 2.228, 18.294], [6.44, 7.562, 17.684], [4.395, 4.805, 19.395], [4.645, 9.983, 19.411], [8.129, 5.887, 23.114], [4.629, 5.888, 23.113], [6.431, 8.66, 19.788], [9.879, 7.037, 23.535], [6.378, 9.842, 23.466], [8.284, 8.824, 17.741], [2.878, 4.595, 23.488], [6.381, 3.22, 22.02], [4.934, 2.445, 13.846], [5.098, 6.071, 17.948], [7.822, 0.901, 17.768], [1.129, 5.887, 23.112], [8.101, 3.405, 17.889], [4.628, 4.628, 21.534], [1.131, 0.631, 23.103], [1.098, 3.095, 17.9], [2.874, 0.747, 19.726], [0.872, 8.478, 17.865], [1.129, 4.629, 21.533], [6.38, 4.596, 23.488], [8.13, 4.63, 21.533], [6.348, 0.81, 19.779], [1.13, 2.106, 21.724], [9.883, 9.84, 23.468], [2.879, 7.037, 23.533], [9.951, 0.585, 19.238], [4.63, 7.351, 21.718], [1.129, 7.351, 21.716], [9.88, 8.466, 22.0], [9.997, 5.987, 19.896], [9.875, 3.382, 19.831], [2.882, 3.22, 22.019], [9.881, 1.78, 23.541], [8.13, 7.35, 21.717], [8.132, 2.105, 21.725], [2.672, 5.634, 18.486], [9.827, 1.679, 16.079], [1.043, 4.678, 19.328], [6.383, 1.78, 23.542], [2.881, 9.842, 23.468], [2.96, 8.723, 19.847], [9.793, 8.689, 19.91], [4.625, 9.876, 21.515], [8.049, 2.909, 15.031], [3.3, 9.904, 16.119], [6.636, 10.169, 15.976], [8.254, 6.523, 14.238], [1.158, 2.886, 14.978], [3.943, 7.998, 13.155], [1.63, 0.451, 17.53], [7.814, 9.878, 11.9], [10.312, 9.724, 15.97], [6.75, 7.675, 15.762], [3.463, 7.558, 15.509], [1.973, 3.945, 12.296], [4.499, 3.401, 18.064], [5.024, 8.989, 17.625], [3.273, 2.179, 15.953], [1.684, 5.35, 15.729]]}, "run_times": ["melt and quench of 2 cells with the learned potential PET-MAD, 64 runs (160 atoms): 2,060 to 5,392 s each on 4 vCPUs (AMD EPYC, Intel Xeon).", "r²SCAN relaxation, 127 runs (160 atoms): 83 to 706 s each on 16 vCPUs (AMD EPYC, Intel Xeon).", "HSE06 single point, 4 runs (160 atoms): 406 to 810 s each on 16 vCPUs (AMD EPYC, Intel Xeon)."]}